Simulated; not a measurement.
{"formula": "Sr3SiO5", "space_group": "P4/ncc", "property": "lattice thermal conductivity", "of": {"temperature_K": 600}, "method": {"name": "the phonons' Boltzmann equation with three-phonon, four-phonon and isotope scattering, and wave-like tunnelling between branches, on forces from r²SCAN", "program": "The DFT code, phono3py 4.13 and FourPhonon 1.3, with our own scripts for the force constants", "known_error": "In our test of r²SCAN near 300 K on 7 crystals with such strongly damped phonons, it was typically a factor of 1.4 from the measured value, and mostly too low."}, "notes": ["The conductivity is a mean over directions, for the perfect lattice as it is at 0 K, whether or not that survives to this temperature.", "The force constants were fitted to the forces in 40 randomly displaced supercells, with Born charges found by perturbation theory with r²SCAN.", "The strongest bonds set the cubic forces' share, which says little of a loosely held atom.", "The carriers' medians are weighted by the heat that each mode carries, and that of the free path needn't be the product of the other two. These medians follow whichever modes still carry the heat, so more scattering can raise them.", "Branches are counted from the lowest at each wavevector.", "The phonons' mesh has 147 wavevectors, and a listed mode's share of the heat is that of all its equivalent wavevectors together. The modes nearest Γ also stand for the longer waves that the mesh misses, so their shares, and those of the lowest frequencies, depend on the mesh. The four-phonon rates are sampled at random, so the lifetime and share of a mode that is scattered mostly that way can be far off.", "Tunnelling between branches is in the conductivity, and is left out of the shares of the heat and of the medians. Tunnelling isn't calculated again for any figure in grains, with one isotope or without four-phonon scattering.", "The grains' walls are taken to scatter every phonon.", "Wavevectors q are in the reciprocal axes of the conventional cell.", "The remaining notes are on the crystal's structure and ground state.", "The gap in r²SCAN is typically 20 to 30% too narrow, by our tests."], "caution": "Some of these results are doubtful; see the notes after them.", "structure": {"origin_choice": 2, "cell": {"a": 6.956, "c": 10.788}, "sites": [["Sr", "4c", 0.25, 0.25, 0.0088], ["Sr", "8f", 0.0614, 0.9386, 0.25], ["Si", "4b", 0.75, 0.25, 0], ["O", "4c", 0.25, 0.25, 0.2798], ["O", "16g", 0.0911, 0.6521, 0.4079]], "relaxed_in": "r²SCAN", "starting_structure": "a measured one from the Crystallography Open Database"}, "values": {"conductivity_W_per_m_K": 1.2, "conductivity_by_axis_W_per_m_K": {"a": 1.2, "b": 1.2, "c": 1.1}, "isotopically_pure_conductivity_W_per_m_K": 1.2, "conductivity_in_100_nm_grains_W_per_m_K": 1.2, "lattice_thermal_diffusivity_mm2_per_s": 0.45, "isochoric_heat_capacity_MJ_per_m3_K": 2.64, "heat_carriers": {"median_free_path_nm": 1.9, "median_speed_km_per_s": 2.3, "median_lifetime_ps": 1.0, "percent_of_heat_capacity_that_carries_half_the_heat": 1.2}, "frequency_below_which_heat_is_carried_cm-1": {"50%": 61, "90%": 354}, "percent_of_heat_by_frequency_cm-1": {"0 to 50": 41, "50 to 100": 23, "100 to 150": 13, "150 to 200": 3, "200 to 250": 3, "250 to 300": 2, "300 to 350": 6, "350 to 400": 3, "400 to 450": 2, "450 to 500": 1, "over 500": 5}, "percent_of_heat_by_branch": {"1": 23, "2": 22, "3": 4, "4": 2, "5": 4, "6": 1, "7 to 108": 44}, "modes_that_carry_the_most_heat": [{"branch": 2, "at": "q = (1/7, 0, 0)", "equivalent_wavevectors": 4, "frequency_cm-1": 25, "speed_km_per_s": 3.5, "lifetime_ps": 10.0, "percent_of_heat": 6.9}, {"branch": 1, "at": "q = (1/7, 0, 0)", "equivalent_wavevectors": 4, "frequency_cm-1": 21, "speed_km_per_s": 3.0, "lifetime_ps": 13, "percent_of_heat": 6.8}, {"branch": 2, "at": "q = (1/7, 1/7, 0)", "equivalent_wavevectors": 4, "frequency_cm-1": 35, "speed_km_per_s": 3.5, "lifetime_ps": 5.3, "percent_of_heat": 3.5}, {"branch": 1, "at": "q = (1/7, 0, 1/3)", "equivalent_wavevectors": 8, "frequency_cm-1": 36, "speed_km_per_s": 2.7, "lifetime_ps": 3.3, "percent_of_heat": 3.4}, {"branch": 2, "at": "q = (1/7, 0, 1/3)", "equivalent_wavevectors": 8, "frequency_cm-1": 40, "speed_km_per_s": 2.7, "lifetime_ps": 3.0, "percent_of_heat": 3.2}, {"branch": 1, "at": "q = (1/7, 1/7, 0)", "equivalent_wavevectors": 4, "frequency_cm-1": 33, "speed_km_per_s": 3.2, "lifetime_ps": 4.8, "percent_of_heat": 2.6}, {"branch": 5, "at": "q = (0, 0, 1/3)", "equivalent_wavevectors": 2, "frequency_cm-1": 56, "speed_km_per_s": 4.8, "lifetime_ps": 2.2, "percent_of_heat": 2.5}, {"branch": 3, "at": "q = (1/7, 0, 0)", "equivalent_wavevectors": 4, "frequency_cm-1": 32, "speed_km_per_s": 4.1, "lifetime_ps": 2.2, "percent_of_heat": 2.0}], "heat_capacity_weighted_anharmonic_linewidth_percent_of_frequency": 7.5, "that_linewidth_without_four_phonon_scattering_percent": 4.9, "cubic_forces_at_classical_thermal_displacements_percent_of_harmonic": 21, "four_phonon_percent_of_heat_carrying_phonons_scattering": 29, "tunnelling_percent_of_conductivity": 53}, "ground_state": {"method": "r²SCAN", "program": "dft", "energy_above_hull_meV_per_atom": 6, "magnetic_order": "none"}, "notes_on_the_results": {"notes": ["The conductivity would be 23% higher without four-phonon scattering, and unchanged in the relaxation-time approximation.", "Our own correction for the longest sound waves, which phono3py's mesh samples poorly, gives 6% of the conductivity.", "At 600 K its phonons are strongly damped. Heat then also shifts their frequencies, which is left out, and can change the value by a third or more.", "A separate calculation of its harmonic spectrum, by frozen waves, found no imaginary mode at its own wavevectors.", "The remaining notes are on the crystal's structure and ground state.", "Learned potentials relaxed some other structures of this formula and put them higher, and DFT didn't calculate them, so one may still be lower."]}, "run_times": {"this_property": ["Drawing of randomly displaced supercells: 3 s on 4 vCPUs (AMD EPYC).", "r²SCAN single point, 44 runs: from 11 s (108 atoms, 2 k-points) to 3.1 min (180 atoms, 6 k-points) on 16 vCPUs, summing to 32 min.", "r²SCAN DFPT permittivity and Born charges with their ground state (36 atoms, 36 k-points): 4.0 min on 16 vCPUs (Intel Xeon).", "phono3py and FourPhonon, phonon Boltzmann transport with three-phonon scattering and randomly sampled four-phonon processes, after a fit of force constants to given forces (36 atoms, 147 three-phonon q-points): 3.8 min on 16 vCPUs (AMD EPYC).", "Together these used 11 vCPU-hours."]}}